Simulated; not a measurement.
{"formula": "CaInGa", "space_group": "P-6m2", "property": "orbital make-up of the electronic states", "method": {"name": "r²SCAN, with Löwdin's projections of the states", "program": "our DFT code", "known_error": "In our tests on 61 crystals, our DFT code and VASP agreed within 0.05 eV on a centre and 1 point on a share nine times in ten, but another choice of orbitals often changes a share by 10 to 60% of itself, and typically moves a centre by 0.1 eV, or by 0.3 for an early metal's d and 0.7 for a metal's p."}, "notes": ["Our DFT code projects the states on free atoms' orbitals, made orthogonal by Löwdin's method, and our own script averages over energy, so counts and shares are approximate.", "A shell's centre is the mean energy of the middle 80% of its filled states, over all its element's atoms, and its marks are the means around their 10% and 90% points. Its count includes its share of the bonds, so a formally empty shell has one too.", "Energies are from the Fermi level, and states are counted down to −17 eV. A shell may have gaps between its marks, so its centre is a mean and needn't be a level. Weight in a distant band can pull a mark far out, and the centre too.", "Densities of states are of both spins, and are converged to about 5%, except beside narrow peaks and in dips. Those at the Fermi level are averaged over about 0.1 eV, so beside a steep edge they take in its tail.", "The rest of the states lies in shells that aren't named, such as most elements' outer s, or in no orbital, as between the atoms. Most metals' empty p shells aren't projected on, so their neighbours' counts and shares take in part of that weight.", "The empty d shell of Ca is projected on for the shares, and not for the counts.", "The d shell of Ca is wide enough to take in part of the neighbours' states, so its weight at the Fermi level can be too high.", "These states are calculated without spin–orbit coupling, which would split In 5p."], "structure": {"cell": {"a": 4.684, "c": 7.57}, "sites": [["Ca", "1a", 0, 0, 0], ["Ca", "1b", 0, 0, 0.5], ["In", "2h", "1/3", "2/3", 0.2136], ["Ga", "2i", "2/3", "1/3", 0.3116]], "relaxed_in": "r²SCAN", "starting_structure": "a calculated one from the Open Quantum Materials Database"}, "values": {"filled_shells": {"In 5s": {"electrons_per_atom": 1.2, "centre_eV": -6.33, "lower_mark_eV": -8.7, "upper_mark_eV": -3.2}, "In 5p": {"electrons_per_atom": 2.5, "centre_eV": -2.85, "lower_mark_eV": -7.1, "upper_mark_eV": -1.1}, "Ga 4s": {"electrons_per_atom": 1.2, "centre_eV": -6.88, "lower_mark_eV": -8.9, "upper_mark_eV": -3.5}, "Ga 4p": {"electrons_per_atom": 2.6, "centre_eV": -2.88, "lower_mark_eV": -6.7, "upper_mark_eV": -1.1}}, "states_at_the_fermi_level_per_eV_per_atom": 0.1, "mean_states_per_eV_per_atom_in_ranges_from_the_fermi_level": {"−1.5 to 0 eV": 0.28, "−0.3 to 0 eV": 0.071, "0 to 0.3 eV": 0.16, "0 to 1.5 eV": 0.48}, "shares_at_the_fermi_level_percent": {"Ca 3d": 37, "Ga 4p": 22, "In 5p": 20, "Ga 4s": 6, "In 5s": 5, "the rest": 11}, "states_at_the_fermi_level_per_eV_per_atom_of_its_element": {"Ca 3d": 0.11, "In 5s": 0.016, "In 5p": 0.063, "Ga 4s": 0.018, "Ga 4p": 0.069}}, "ground_state": {"method": "r²SCAN", "program": "our DFT code", "energy_above_hull_meV_per_atom": 20, "magnetic_order": "none"}, "notes_on_the_results": {"notes": ["Within 1.5 eV of the Fermi level the density of states, per eV and atom and averaged over about 0.1 eV, is highest (0.82) at +1.10 eV. Within 1.5 eV of the Fermi level it is lowest (0.068) at −0.20 eV."]}, "run_times": {"this_property": ["Our DFT code, r²SCAN single point with density of states, 2 runs (6 atoms, 405 k-points, 2,304-point k-mesh for the density of states): 37 to 39 s each on 4 vCPUs (AMD EPYC).", "Of these, the runs added for the analysis of the shells (methods run: r²SCAN) used 2.5 vCPU-minutes.", "Of these, the runs added for the analysis of the Fermi level (methods run: r²SCAN) used 2.6 vCPU-minutes.", "A calculation may also rest on runs that weren't added for it."]}}